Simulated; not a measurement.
{"series": "Capture at the levels of C_As–v_Ga in zinc-blende GaAs", "what_changes": "the charge", "about": "These values are gathered from the members' own records, and the series may have further members that aren't given here. A pair of members is compared in the methods that have both. The methods disagree on it if two put it in opposite orders, each by more than any stated margin, and it's otherwise too close to tell if one is within that margin. Signs are counted likewise. A percentage is null where the mean size is within the margin. Agreement between methods doesn't show that they're right.", "quantities": [{"quantity": "the level above the valence band, in eV", "methods_and_checks": ["DFT, in supercells of 120 to 224 sites, with the screened hybrid HSE06, r²SCAN with 1/ε∞ of exact exchange (DD-r²SCAN), the middle-range hybrid HISS and plain r²SCAN. Each has its own band edges and its own curves, along the line between the two charges' minima. A small v is a vacancy. HSE06's levels passed their lab check, missing 55 measured ones, mostly in Si, Ge and GaN, by 0.13 eV on average (10% of the gap), while HISS's and r²SCAN's failed it. HSE06's differences within a host missed by 0.14 eV, nearly their own mean size, its only three in oxides were about 0.4 eV too shallow, and no gate oxide or silicon nitride was checked."], "members": [{"member": "(-1/-2)", "note": "Its own record has further notes.", "HSE06": 0.35, "DD-r²SCAN": 0.37, "HISS": 0.56}, {"member": "(-2/-3)", "note": "Its own record has further notes.", "HSE06": 0.67, "DD-r²SCAN": 0.69, "HISS": 0.88, "r²SCAN": 0.52}], "agreement": {"margin": 0.03, "all methods": {"on_each_member's_sign": {"disagree": 0}, "on_each_pair's_order": {"disagree": 0}}, "DD-r²SCAN against HSE06": {"on_each_member's_sign": {"disagree": 0}, "on_each_pair's_order": {"disagree": 0}, "mean_difference": 0.02, "mean_absolute_difference_as_percent_of_the_mean_size": 3.9, "mean_absolute_difference_in_changes_between_members_as_percent_of_their_mean_size": 0.0}, "HISS against HSE06": {"on_each_member's_sign": {"disagree": 0}, "on_each_pair's_order": {"disagree": 0}, "mean_difference": 0.21, "mean_absolute_difference_as_percent_of_the_mean_size": 41.2, "mean_absolute_difference_in_changes_between_members_as_percent_of_their_mean_size": 0.0}}}, {"quantity": "the mean of the two charges' relaxation energies, in eV", "methods_and_checks": ["DFT, in supercells of 120 to 224 sites, with the screened hybrid HSE06, r²SCAN with 1/ε∞ of exact exchange (DD-r²SCAN), the middle-range hybrid HISS and plain r²SCAN. Each has its own band edges and its own curves, along the line between the two charges' minima. A small v is a vacancy. These missed their lab check: 20 in HSE06, mostly in GaN, were too large by 0.17 eV on average (53% of their mean), as an offset and not a factor, though changes within a host were good to 28%."], "members": [{"member": "(-1/-2)", "note": "Its own record has further notes. HSE06's, DD-r²SCAN's and HISS's rest on an extended curve. In HSE06, DD-r²SCAN and HISS C_As–v_Ga(-2) changes its electronic state on the way to the conduction band, probably as its remaining hole hops to the carrier's atom."}, {"member": "(-2/-3)", "note": "Its own record has further notes."}]}, {"quantity": "the classical barrier to capturing a hole, in eV, where the level is in the gap and the curves give one under 2.5", "methods_and_checks": ["DFT, in supercells of 120 to 224 sites, with the screened hybrid HSE06, r²SCAN with 1/ε∞ of exact exchange (DD-r²SCAN), the middle-range hybrid HISS and plain r²SCAN. Each has its own band edges and its own curves, along the line between the two charges' minima. A small v is a vacancy. These missed their lab check: half of 16 in HSE06 were 0.12 to 2.3 eV where the measured activation energy is under 0.09, so a high one doesn't show that the real capture is slow."], "members": [{"member": "(-1/-2)", "note": "Its own record has further notes. HSE06's, DD-r²SCAN's and HISS's rest on an extended curve.", "HSE06": 0.08}, {"member": "(-2/-3)", "note": "Its own record has further notes. HSE06's is 0.6 to 1.0, by where the extension begins. r²SCAN's rests on an extended curve."}]}]}